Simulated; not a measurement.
{"formula": "SrAl2Cl8", "space_group": "I4_1/acd", "property": "dielectric response", "method": {"name": "r²SCAN perturbation theory for the field, and r²SCAN+rVV10 finite displacements for the vibrations, at 0 K", "program": "dft", "known_error": "In our tests against measurements, in r²SCAN, electronic permittivities of main-group and closed-shell compounds were typically 4% too high (65 crystals)."}, "notes": ["The indices and the reflectance, at normal incidence, hold well below the gap and above the vibrations, and the polarisability is by Clausius and Mossotti's relation. A single permittivity is a mean over directions, and the single index and the reflectance follow from the mean electronic permittivity. The principal indices are listed lowest first, and the birefringence is their spread.", "Tensors have x along a and y in the plane of a and b, and a Born tensor is that of the atom at its site's listed position, with a row for each direction of the field. An element's sites are numbered in the structure's order.", "The listed frequencies are harmonic, at Γ and transverse, with each degenerate set given once, and a negative one is imaginary. Stability away from Γ wasn't calculated.", "The remaining notes are on the crystal's structure and ground state.", "A real form can lie above another if it is made at high pressure or temperature. DFT can also misrank two forms, as r²SCAN puts rutile above anatase, and hcp Co above bcc.", "The gap of a halide in r²SCAN+rVV10 is typically 25 to 35% too narrow, by our tests."], "caution": "Some of these results are doubtful; see the notes after them.", "values": {"static_permittivity": null, "electronic_permittivity": 2.44, "ionic_permittivity": null, "refractive_index": 1.56, "principal_refractive_indices": [1.559, 1.559, 1.568], "birefringence": 0.009, "reflectance_below_the_gap": 0.048, "electronic_polarisability_Å3_per_formula_unit": 25.1, "static_permittivity_tensor": null, "electronic_permittivity_tensor": [[2.43, 0, 0], [0, 2.43, 0], [0, 0, 2.46]], "born_charges_e": [{"site": "Sr", "mean": 2.33, "tensor": [[2.25, -0.14, 0], [-0.14, 2.25, 0], [0, 0, 2.48]]}, {"site": "Al", "mean": 2.35, "tensor": [[2.12, 0, 0], [0, 2.47, -0.48], [0, -0.32, 2.47]]}, {"site": "Cl1", "mean": -0.87, "tensor": [[-0.72, -0.07, -0.34], [-0.04, -0.79, 0.22], [-0.35, 0.18, -1.11]]}, {"site": "Cl2", "mean": -0.89, "tensor": [[-1.15, -0.25, 0.3], [-0.25, -0.76, -0.09], [0.29, -0.09, -0.75]]}], "infrared_active_frequencies_cm-1": [-6, 36, 44, 54, 60, 74, 81, 86, 101, 118, 127, 141, 162, 173, 178, 183, 205, 206, 352, 481, 485, 488, 518, 521], "permittivity_that_each_adds": null, "other_optical_frequencies_cm-1": [19, 27, 36, 36, 38, 42, 43, 43, 49, 51, 52, 57, 59, 66, 71, 74, 80, 81, 84, 89, 90, 97, 98, 99, 105, 107, 110, 111, 114, 116, 117, 117, 120, 120, 127, 143, 165, 165, 167, 172, 172, 177, 180, 180, 181, 186, 186, 187, 192, 192, 216, 216, 217, 226, 349, 354, 356, 359, 361, 484, 485, 487, 490, 494, 494, 495, 507, 511, 525, 532, 545, 548], "highest_polar_longitudinal_frequency_cm-1": 548}, "structure": {"origin_choice": 2, "cell": {"a": 11.23, "c": 20.576}, "sites": [["Sr", "8b", 0, 0.25, 0.125], ["Al", "16e", 0.0346, 0, 0.25], ["Cl", "32g", 0.0708, 0.0064, 0.8365], ["Cl", "32g", 0.0931, 0.1085, 0.0124]], "relaxed_in": "r²SCAN+rVV10", "starting_structure": "a calculated one from the Materials Project"}, "ground_state": {"method": "r²SCAN+rVV10", "program": "dft", "energy_above_hull_meV_per_atom": 11, "magnetic_order": "none"}, "notes_on_the_results": {"notes": ["The static permittivity is too unsure to count as a result. A polar vibration, at 6i cm⁻¹, is too near zero to tell whether the crystal would distort, since for such a vibration a real frequency under 22 cm⁻¹ can't be told from an imaginary one. From the electrons and the real vibrations alone, the static permittivity would be 3.95 in the plane of a and b and 4.04 along c, with a mean of 3.98.", "The lowest optical vibration's kinetic energy is 94% Cl, and the highest one's 69% Al and 31% Cl.", "By site, the lowest vibration's kinetic energy is 68% Cl2 and 26% Cl1.", "The structure's symmetry forbids piezoelectricity.", "The remaining notes are on the crystal's structure and ground state.", "The crystal lies 11 meV per atom above another structure of this formula, one from the Materials Project in space group P2/c."]}, "run_times": {"this_property": ["r²SCAN+rVV10 finite-difference Γ-point phonons with their ground state (44 atoms, 2×2×2 k-mesh): 3.3 min on 16 vCPUs (Intel Xeon).", "r²SCAN DFPT permittivity and Born charges with their ground state (44 atoms, 2×2×2 k-mesh, further k-points of its own for the field's response): 48 s on 16 vCPUs (AMD EPYC).", "Together these used 65 vCPU-minutes."]}}